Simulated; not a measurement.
{"formula": "LaV0.5Sc0.5O3", "space_group": "Pnma", "property": "random alloy", "of": {"alloy": "LaV1-xScxO3", "x": 0.5}, "method": {"name": "r²SCAN+U (U = 1 eV on V) on a special quasirandom cell of 80 atoms, at 0 K and without the entropy of mixing; the gap is HSE06's without spin–orbit coupling, from that cell's highest filled level to its lowest empty one", "program": "The DFT code, and icet 4.0 for the arrangement", "known_error": "In our tests on seven magnetic oxides of Ti or V, HSE06's gap was 0.9 to 2.2 eV wider than the measured one."}, "notes": ["The gap is that of one small arrangement, whose outermost levels may lie on a few atoms, so it can differ in a larger cell.", "r²SCAN+U can choose the wrong magnetic order for an end member, or give one to a crystal that really has none.", "The distances are means over each shared site's 6 nearest atoms.", "The formation energy is relative to double hcp La, hcp Sc (ferromagnetic in r²SCAN, unlike the real metal; the moments lower that metal by about 40 meV per Sc atom), V's fitted energy and O₂'s fitted energy."], "structure": {"cell": {"a": 5.682, "b": 8.003, "c": 5.61}, "sites": [["La", "4c", 0.0404, 0.25, 0.4915], [{"V": 0.5, "Sc": 0.5}, "4a", 0, 0, 0], ["O", "4c", 0.4765, 0.25, 0.5865], ["O", "8d", 0.2087, 0.546, 0.7087]], "relaxed_in": "r²SCAN+U", "starting_structure": "one between the relaxed LaVO3 and LaScO3, both begun in the structure of LaVO3, which is a measured one from the Crystallography Open Database"}, "values": {"band_gap_eV": 2.72, "mixing_energy_meV_per_atom": 7.1, "interaction_parameter_eV_per_shared_site": 0.143, "formation_energy_eV_per_atom": -3.587, "net_spin_moment_μB_per_atom": 0.0, "mean_sizes_of_spin_moments_in_atomic_spheres_μB": {"V": 1.5}, "density_g_per_cm3": 6.12, "volume_Å3_per_atom": 12.75, "volume_above_vegards_law_percent": 0.2, "mean_nearest_neighbour_distances_Å": {"V–O": 2.03, "Sc–O": 2.09}}, "ground_state": {"method": "r²SCAN+U", "program": "dft", "energy_above_hull_meV_per_atom": 7}, "notes_on_the_results": {"notes": ["The cell's spins were started in the antiferromagnetic order that was found for LaVO3, with its ions' orbitals filled as in the end members. No other start was tried, so a lower state may exist, and a real alloy's spins may be disordered. The mixing energy is taken from each end member's own lowest state, which for LaScO3 has no moments.", "The structure is the supercell's average, in LaVO3's symmetry, and the atoms lie up to 0.13 Å from its sites. A learned potential took the relaxation's first steps, and DFT finished it."]}, "run_times": {"this_property": ["r²SCAN+U single point, 10 runs (20 atoms): from 9 s (36 k-points, light settings) to 75 s (36 k-points, spin-polarised) on 4 vCPUs, summing to 5.2 min.", "r²SCAN+U single point, 18 runs (spin-polarised): from 11 s (20 atoms, 36 k-points, light settings) to 14 min (80 atoms, 48 k-points) on 16 vCPUs, summing to 20 min.", "r²SCAN+U search for the lowest filling of the orbitals, 3 runs (20 atoms, spin-polarised, light settings): from 95 s (12 k-points) to 5.2 min (18 k-points) on 4 vCPUs, summing to 8.9 min.", "r²SCAN+U relaxation, 4 runs (20 atoms, 36 k-points, spin-polarised): from 51 s (5 steps) to 4.1 min (14 steps) on 4 vCPUs (Intel Xeon), summing to 7.8 min.", "r²SCAN+U relaxation, 2 runs (20 atoms, 150 k-points, spin-polarised, 2 steps): 4 to 8 s each on one H100 GPU.", "r²SCAN+U relaxation (80 atoms, 12 k-points, spin-polarised, 8 steps): 7.7 min on 16 vCPUs (AMD EPYC).", "r²SCAN+U single point with band energies, 3 runs (spin-polarised): from 49 s (20 atoms, 150 k-points, bands at 144 k-points) to 19 min (80 atoms, 48 k-points, bands at 79 k-points) on 16 vCPUs, summing to 37 min.", "r²SCAN+U single point with band energies, 2 runs (20 atoms, 150 k-points, spin-polarised): 47 s (bands at 30 k-points) and 94 s (bands at 52 k-points) on 4 vCPUs.", "The learned potential PET-MAD, first guess at the structure, which DFT may not use (20 atoms): 12 s on 4 vCPUs (AMD EPYC).", "r²SCAN single point, 3 runs (20 atoms): from 19 s (36 k-points, spin-polarised) to 24 s (150 k-points) on 4 vCPUs (AMD EPYC), summing to 64 s.", "r²SCAN relaxation, 2 runs (20 atoms): 7 s (24 k-points, 5 steps) and 16 s (36 k-points, 6 steps) on 16 vCPUs (AMD EPYC).", "r²SCAN single point with band energies, 3 runs (20 atoms, 150 k-points): from 10 s (bands at 19 k-points) to 14 s (bands at 72 k-points) on 16 vCPUs (AMD EPYC), summing to 34 s.", "The learned potential PET-OMat, relaxations of the shaken end members, with the choice of their supercell (80 atoms): 30 s on 4 vCPUs (Intel Xeon).", "icet and the learned potential PET-OMat, search for a special quasirandom structure, and its relaxation to start DFT from (80 atoms): 30 s on 4 vCPUs (Intel Xeon).", "r²SCAN+U relaxation, unconverged (80 atoms, 12 k-points, spin-polarised, 6 steps): 14 min on 16 vCPUs (AMD EPYC).", "HSE06 single point with band energies (80 atoms, 8 k-points, bands at 2 k-points, spin-polarised): 15 min on 32 vCPUs (AMD EPYC).", "Together these used 31 vCPU-hours and 13 s of an H100.", "Its runs, timed or not, include those on its pure end members."]}}